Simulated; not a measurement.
{"formula": "Cs2In6Ge3Te14", "space_group": "P-3m1", "property": "electric field gradients and quadrupole couplings", "method": {"name": "r²SCAN+rVV10", "program": "dft", "known_error": "In our tests on 74 crystals, 83 quadrupole couplings of various elements lay typically 10% from the measured ones, and within 25% four times in five, though small ones can be far off."}, "notes": ["The gradients are for atoms at rest. Vzz is the tensor's principal value of largest size. A coupling is the size of eQVzz/h, for the isotope's tabulated quadrupole moment Q (Stone, IAEA, INDC(NDS)-0833, 2021). A site's number counts its element's sites in the structure's order.", "Spin–orbit coupling is left out, which can move the gradients at and beside In and Te. In our tests it moved some heavy elements' by next to nothing, and Bi's in Bi₂Se₃ by over half.", "The remaining notes are on the crystal's structure and ground state.", "Without spin–orbit coupling, a narrow gap in r²SCAN+rVV10 of a compound of Sb, Te, Hg or Tl can be too wide as well as too narrow."], "values": {"sites": {"Cs": {"Vzz_1e21_V_per_m2": 2.21, "asymmetry": 0.0, "isotope": "133Cs", "quadrupole_coupling_size_MHz": 0.183, "highest_NQR_line_MHz": 0.039}, "In": {"Vzz_1e21_V_per_m2": 4.31, "asymmetry": 0.01, "Vzz_axis": "towards a neighbouring Te", "isotope": "115In", "quadrupole_coupling_size_MHz": 80.5, "highest_NQR_line_MHz": 13.4}, "Ge1": {"Vzz_1e21_V_per_m2": 0.22, "asymmetry": 0.0, "isotope": "73Ge", "quadrupole_coupling_size_MHz": 1.03, "highest_NQR_line_MHz": 0.172}, "Ge2": {"Vzz_1e21_V_per_m2": -5.67, "asymmetry": 0.0, "isotope": "73Ge", "quadrupole_coupling_size_MHz": 26.9, "highest_NQR_line_MHz": 4.48}, "Te1": {"Vzz_1e21_V_per_m2": -14.7, "asymmetry": 0.0}, "Te2": {"Vzz_1e21_V_per_m2": -54.0, "asymmetry": 0.65}, "Te3": {"Vzz_1e21_V_per_m2": -21.1, "asymmetry": 0.28}}}, "structure": {"cell": {"a": 8.583, "c": 14.754}, "sites": [["Cs", "2d", "1/3", "2/3", 0.3569], ["In", "6i", 0.1615, 0.8385, 0.806], ["Ge", "1a", 0, 0, 0], ["Ge", "2c", 0, 0, 0.4174], ["Te", "2d", "1/3", "2/3", 0.8854], ["Te", "6i", 0.1709, 0.8291, 0.6179], ["Te", "6i", 0.1747, 0.8253, 0.1123]], "relaxed_in": "r²SCAN+rVV10", "starting_structure": "a measured one from the Crystallography Open Database"}, "ground_state": {"method": "r²SCAN+rVV10", "program": "dft", "energy_above_hull_meV_per_atom": 0, "magnetic_order": "none"}, "notes_on_the_results": {"notes": ["Among the atoms of In, Vzz lies along 3 different directions.", "By Löwdin's projections, In's p orbital along the axis of Vzz holds 0.57 electrons, and the two across it 0.61 each on average. These counts move charge from anions to cations, so they compare only between sites with like neighbours, and to about 0.03 electron. In our tests an imbalance of under 0.2 electron followed the gradient poorly."]}, "run_times": {"this_property": ["r²SCAN+rVV10 single point with electric field gradients (25 atoms, 75 k-points): 20 s on 16 vCPUs (AMD EPYC).", "r²SCAN+rVV10 single point (25 atoms, 75 k-points): 39 s on 16 vCPUs (AMD EPYC).", "Together these used 16 vCPU-minutes."]}}